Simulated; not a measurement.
{"formula": "CdSiO3", "space_group": "P2_1/c", "property": "relaxed structure and ground state", "method": {"name": "r²SCAN", "program": "ABINIT 10.8.3", "in_general": "The crystal is relaxed with density functional theory in ABINIT, a plane-wave PAW code, using r²SCAN, a meta-GGA functional, with spin. DFT starts from a learned potential's guess (PET-MAD or PET-OMat) where that lies near the starting structure, and from the starting structure too where the guess goes far. A few collinear magnetic orders are tried wherever a moment survives, and the relaxation keeps the starting symmetry unless such an order lowers it. All this is at 0 K, for perfectly ordered crystals, without zero-point energy, spin–orbit coupling, a Hubbard U or long-range dispersion forces. ABINIT's PAW files are the JTH set, which was made with PBE.", "caveats": ["With this program's PAW files, the formation energies of some oxides, nitrides and fluorides lay 0.04 to 0.07 eV per atom from another program's in tests."]}, "values": {"volume_Å3_per_atom": 12.68, "density_g_per_cm3": 4.94, "formation_energy_eV_per_atom": -2.383, "band_gap_eV": 3.31, "least_direct_gap_eV": 3.36, "magnetic_order": "none"}, "structure": {"cell": {"a": 6.973, "b": 7.266, "c": 15.072, "beta": 94.83}, "sites": [["Cd", "4e", 0.0125, 0.1242, 0.2483], ["Cd", "4e", 0.2511, 0.6283, 0.5995], ["Cd", "4e", 0.2541, 0.1201, 0.6017], ["Si", "4e", 0.2387, 0.1616, 0.9098], ["Si", "4e", 0.2393, 0.5889, 0.91], ["Si", "4e", 0.4532, 0.6239, 0.3014], ["O", "4e", 0.0427, 0.1238, 0.8466], ["O", "4e", 0.0421, 0.6289, 0.8487], ["O", "4e", 0.2275, 0.1199, 0.0129], ["O", "4e", 0.2313, 0.6288, 0.0141], ["O", "4e", 0.2977, 0.1244, 0.4], ["O", "4e", 0.3053, 0.6245, 0.2136], ["O", "4e", 0.3181, 0.1255, 0.2042], ["O", "4e", 0.414, 0.6981, 0.8661], ["O", "4e", 0.4145, 0.0547, 0.8652]], "relaxed_in": "r²SCAN", "starting_structure": "a measured one from the Crystallography Open Database", "before_relaxation": {"space_group": "P2_1/c", "cell": {"a": 6.946, "b": 7.256, "c": 15.07, "beta": 94.79}, "sites": [["Cd", "4e", 0.0123, 0.1239, 0.2485], ["Cd", "4e", 0.2496, 0.6279, 0.5987], ["Cd", "4e", 0.2537, 0.1199, 0.6015], ["Si", "4e", 0.2385, 0.1612, 0.9101], ["Si", "4e", 0.2394, 0.5902, 0.9106], ["Si", "4e", 0.4539, 0.6233, 0.3014], ["O", "4e", 0.0431, 0.1232, 0.8463], ["O", "4e", 0.0428, 0.6305, 0.8491], ["O", "4e", 0.2259, 0.1201, 0.0132], ["O", "4e", 0.2314, 0.6289, 0.0148], ["O", "4e", 0.2977, 0.1239, 0.4004], ["O", "4e", 0.3046, 0.6241, 0.2141], ["O", "4e", 0.3173, 0.1255, 0.2045], ["O", "4e", 0.4158, 0.6982, 0.8667], ["O", "4e", 0.4167, 0.0551, 0.8659]]}}, "measured": ["Measured at an unlisted temperature: a = 6.946 Å, b = 7.256 Å, c = 15.070 Å and β = 94.79° (Weil, Acta Crystallographica E, 2005; COD 2206022). The relaxed volume is 0.5% larger. In the measured cell, the relaxed fractional coordinates put every atom within 0.02 Å of its measured place."], "notes_on_the_results": {"notes": ["Relaxed CdSiO₃: space group P2_1/c, 60 atoms in the primitive cell, 12.68 Å³ per atom, 4.94 g/cm³", "Neighbours: Cd1, Cd2 and Cd3 have 6 O at 2.18 to 2.49 Å [CdO₆ octahedron, uneven bonds, angles 64 to 109°; more O from 2.90 Å]. Si1, Si2 and Si3 have 4 O at 1.59 to 1.66 Å [SiO₄ tetrahedron, angles 102 to 122°]. O1, O2, O6 and O7 have 1 Si at 1.60 to 1.62 Å and 3 Cd at 2.26 to 2.49 Å. O3 and O4 have 1 Si at 1.59 to 1.60 Å and 2 Cd at 2.18 to 2.31 Å. O5 has 2 Si at 1.61 and 1.62 Å (148° apart). O8 and O9 have 2 Si at 1.64 to 1.66 Å (141° apart) and 1 Cd at 2.39 to 2.41 Å. The shortest Cd–Si distance is 3.04 Å, Si–Si 3.10 Å and Cd–Cd 3.43 Å.", "Formation energy: −2.383 eV per atom, from hcp Cd (space group P6_3/mmc), Si (space group Fd-3m) and O₂ molecules.", "Magnetism: no moments survive from a start with parallel spins.", "Band gap (r²SCAN): 3.31 eV, indirect, from a point near k = (0.46, 0, 0.36) to Γ. The least direct gap is 3.36 eV, at Γ. Here k is in the reciprocal axes of the conventional cell."]}, "run_times": {"this_calculation": ["The learned potential PET-MAD, first guess at the structure, which DFT may not use (60 atoms): 13 s on 4 vCPUs (Intel Xeon).", "ABINIT, r²SCAN single point, 2 runs (60 atoms): 29 min (8 k-points, spin-polarised, light settings) and 42 min (32 k-points) on 16 vCPUs.", "The learned potential PET-OMat, finite-difference Hessian to precondition DFT's relaxation (60 atoms): 17 s on 4 vCPUs (Intel Xeon).", "ABINIT, r²SCAN relaxation (60 atoms, 8 k-points, 4 steps): 95 min on 16 vCPUs (Intel Xeon).", "ABINIT, r²SCAN single point with band energies (60 atoms, 18 k-points, bands at 97 k-points): 2.9 h on 16 vCPUs (Intel Xeon).", "Together these used 91 vCPU-hours."]}}